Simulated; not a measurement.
{"formula": "V3Mo2Al", "space_group": "P4/mmm", "property": "orbital make-up of the electronic states", "method": {"name": "r²SCAN, with Löwdin's projections of the states", "program": "our DFT code", "known_error": "In our tests on 61 crystals, our DFT code and VASP agreed within 0.05 eV on a centre and 1 point on a share nine times in ten, but another choice of orbitals often changes a share by 10 to 60% of itself, and typically moves a centre by 0.1 eV, or by 0.3 for an early metal's d and 0.7 for a metal's p."}, "notes": ["Our DFT code projects the states on free atoms' orbitals, made orthogonal by Löwdin's method, and our own script averages over energy, so counts and shares are approximate.", "A shell's centre is the mean energy of the middle 80% of its filled states, over all its element's atoms, and its marks are the means around their 10% and 90% points. Its count includes its share of the bonds, so a formally empty shell has one too.", "Energies are from the Fermi level, and states are counted down to −17 eV. A shell may have gaps between its marks, so its centre is a mean and needn't be a level. Weight in a distant band can pull a mark far out, and the centre too.", "Densities of states are of both spins, and are converged to about 5%, except beside narrow peaks and in dips. Those at the Fermi level are averaged over about 0.1 eV, so beside a steep edge they take in its tail.", "The rest of the states lies in shells that aren't named, such as most elements' outer s, or in no orbital, as between the atoms. Most metals' empty p shells aren't projected on, so their neighbours' counts and shares take in part of that weight.", "The remaining notes are on the crystal's structure and ground state.", "r²SCAN can give a metal moments that are too large, or that the real one lacks, and can choose the wrong order."], "values": {"filled_shells": {"V 3d": {"electrons_per_atom": 3.9, "centre_eV": -1.82, "lower_mark_eV": -3.7, "upper_mark_eV": -0.5}, "Mo 4d": {"electrons_per_atom": 5.4, "centre_eV": -2.32, "lower_mark_eV": -3.9, "upper_mark_eV": -0.8}, "Al 3p": {"electrons_per_atom": 2.5, "centre_eV": -3.08, "lower_mark_eV": -6.2, "upper_mark_eV": -0.9}}, "states_at_the_fermi_level_per_eV_per_atom": 0.65, "mean_states_per_eV_per_atom_in_ranges_from_the_fermi_level": {"−1.5 to 0 eV": 1.06, "−0.3 to 0 eV": 0.52, "0 to 0.3 eV": 0.63, "0 to 1.5 eV": 0.8}, "shares_at_the_fermi_level_percent": {"V 3d": 66, "Mo 4d": 14, "Al 3p": 3, "the rest": 16}, "states_at_the_fermi_level_per_eV_per_atom_of_its_element": {"V 3d": 0.86, "Mo 4d": 0.28, "Al 3p": 0.13}}, "structure": {"cell": {"a": 3.114, "c": 8.956}, "sites": [["V", "1a", 0, 0, 0], ["V", "2g", 0, 0, 0.3263], ["Mo", "2h", 0.5, 0.5, 0.1716], ["Al", "1d", 0.5, 0.5, 0.5]], "relaxed_in": "r²SCAN", "starting_structure": "a calculated one from the Alexandria database"}, "ground_state": {"method": "r²SCAN", "program": "our DFT code", "energy_above_hull_meV_per_atom": 43, "magnetic_order": "antiferromagnetic"}, "notes_on_the_results": {"notes": ["Within 1.5 eV of the Fermi level the density of states, per eV and atom and averaged over about 0.1 eV, is highest (1.50) at −1.20 eV. Within 1.5 eV of the Fermi level it is lowest (0.47) at +0.30 eV."]}, "run_times": {"this_property": ["Our DFT code, r²SCAN single point with density of states (6 atoms, 484 k-points, 3,528-point k-mesh for the density of states, spin-polarised): 22 s on 16 vCPUs (AMD EPYC)."]}}